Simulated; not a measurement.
{"formula": "TlLaCr2O8", "space_group": "P4/nnc", "property": "relaxed structure and formation energy", "method": {"name": "r²SCAN", "program": "our DFT code", "known_error": "On oxides and halides in our tests, it missed measured formation enthalpies by 0.07 eV per atom and volumes by 1% on average. Its competing phases and elements may have used any of our builds. Put on one zero, their energies agreed within 0.13 meV per atom in nine of ten, but about one magnetic run in fifty ended in another state."}, "notes": ["A learned potential took the relaxation's first steps, and DFT finished it. No distortion of lower symmetry was looked for, except any that an order of spins or orbitals brings, so the crystal may be unstable against one.", "The values with spin–orbit coupling rest on a further run, with no atom moved. All the others leave it out. In our tests on six compounds, our DFT code and VASP differed by 0.01 eV per atom on average in the coupling's effect on the formation energy.", "The hull is built from a list of measured and predicted phases of these elements, in the same method. Most of those were relaxed by a learned potential and then loosely by DFT, which in a few left the potential's cell as it was.", "In our tests the cohesive energies of 22 transition metals missed by 0.4 eV per atom on average, and a compound carries its elements' errors in proportion.", "Without spin–orbit coupling, which lowers free atoms of Tl, Pb, Bi and Po, the cohesive energy is too high.", "Through its 8 O, Tl shares edges with 4 La, and corners with 8 Cr. Through its 8 O, La shares edges with 4 Tl, and corners with 8 Cr. Through its 4 O, Cr shares corners with 4 Tl and 4 La.", "Our list of phases has no other structure of this formula, so none was compared.", "In a chromate or an alkali metal's vanadate, the gap in r²SCAN can be too wide, as four were by 15 to 23% in our tests."], "values": {"formation_energy_eV_per_atom": -2.239, "energy_above_hull_meV_per_atom": 0, "cohesive_energy_eV_per_atom": 5.22, "band_gap_eV": 2.77, "gap_is_direct": true, "least_direct_gap_eV": 2.77, "density_g_per_cm3": 5.19, "volume_Å3_per_atom": 15.32, "magnetic_order": "none", "formation_energy_with_spin_orbit_eV_per_atom": -2.223, "band_gap_with_spin_orbit_eV": 2.77, "least_direct_gap_with_spin_orbit_eV": 2.77, "dimensions_of_bonding": 3, "is_polar": false, "nearest_neighbours_Å": {"Cr–O": 1.64, "La–O": 2.5, "Tl–O": 3.07}, "neighbours": {"Tl": "8 O at 3.07 Å", "La": "8 O at 2.50 Å [LaO₈ square antiprism]", "Cr": "4 O at 1.64 Å [CrO₄ tetrahedron]", "O": "1 Cr at 1.64 Å, 1 La at 2.50 Å and 1 Tl at 3.07 Å"}, "shortest_distances_of_other_pairs_Å": {"Tl–Cr": 3.91, "La–Cr": 3.91}, "lowest_mixture_of_other_formulas": [{"formula": "La2Cr3O12", "space_group": "Fddd", "share_of_atoms": 0.708, "formation_energy_eV_per_atom": -2.494, "structure_is_by_analogy": true}, {"formula": "Tl2CrO4", "space_group": "C2/m", "share_of_atoms": 0.292, "formation_energy_eV_per_atom": -1.543, "structure_is_from": "the Materials Project"}], "energy_above_that_mixture_meV_per_atom": -23}, "structure": {"origin_choice": 2, "cell": {"a": 6.32, "c": 9.207}, "sites": [["Tl", "2a", 0.25, 0.25, 0.25], ["La", "2b", 0.25, 0.25, 0.75], ["Cr", "4d", 0.25, 0.75, 0], ["O", "16k", 0.0666, 0.6466, 0.1043]], "relaxed_in": "r²SCAN", "before_relaxation": {"source": "a guess, made by putting other elements into another crystal's structure, and relaxing or resizing it with learned potentials", "space_group": "P4/nnc", "origin_choice": 2, "cell": {"a": 6.317, "c": 9.155}, "sites": [["Tl", "2a", 0.25, 0.25, 0.25], ["La", "2b", 0.25, 0.25, 0.75], ["Cr", "4d", 0.25, 0.75, 0], ["O", "16k", 0.067, 0.644, 0.1055]]}}, "notes_on_the_results": {"notes": ["The formation energy is relative to hcp Tl, double hcp La, antiferromagnetic bcc Cr and O₂ molecules.", "The relaxed crystal is itself among the listed phases, one built by analogy with a form of TlNdMo₂O₈.", "No moments survive from a start with parallel spins.", "The band gap is direct, at Γ. The valence bands are as high at A, to within 0.01 eV."]}, "run_times": {"relaxation_and_ground_state": ["The learned potential PET-OMat, first guess at the structure, which DFT may not use (24 atoms): 14 s on 4 vCPUs (AMD EPYC).", "Our DFT code, r²SCAN single point, 2 runs (24 atoms, 36 k-points): 13 s and 26 s (spin-polarised) on 4 vCPUs (Intel Xeon).", "Our DFT code, r²SCAN relaxation, 2 runs (24 atoms): 12 s (36 k-points, 7 steps) and 13 s (100 k-points, 2 steps) on 16 vCPUs (Intel Xeon).", "Our DFT code, r²SCAN single point with band energies (24 atoms, 36 k-points, bands at 42 k-points): 10 s on 16 vCPUs (Intel Xeon).", "Our DFT code, r²SCAN single point with band energies (24 atoms, 36 k-points, bands at 6 k-points): 16 s on 4 vCPUs (Intel Xeon).", "Our DFT code, r²SCAN+SOC single point with band energies (24 atoms, 36 k-points, bands at 12 k-points): 32 s on 16 vCPUs (Intel Xeon).", "Together these used 22 vCPU-minutes."]}}